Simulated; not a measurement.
{"formula": "PbCrO4", "space_group": "P2_1/c", "property": "relaxed structure and ground state", "method": {"name": "BEEF-vdW", "program": "VASP 6.6.1", "in_general": "The crystal is relaxed with density functional theory in VASP, a plane-wave PAW code, using BEEF-vdW, a nonlocal van der Waals functional that was trained on molecules, solids and surfaces, with spin. DFT starts from a learned potential's guess (PET-MAD or PET-OMat) where that lies near the starting structure, and from the starting structure too where the guess goes far. A few collinear magnetic orders are tried wherever a moment survives, and the relaxation keeps the starting symmetry unless such an order lowers it. All this is at 0 K, for perfectly ordered crystals, without zero-point energy, spin–orbit coupling or a Hubbard U. VASP gives the energies, forces and stresses, and our own optimiser moves the atoms and the cell, with the stress corrected for the finite cutoff.", "caveats": ["Spin–orbit coupling, which is left out, may narrow this gap. In our tests on 186 insulators with lead, pooled over methods from PBE and r²SCAN to hybrids and G₀W₀, it took 0.3 eV off the gap in the median, and up to 1.4."]}, "values": {"volume_Å3_per_atom": 16.05, "density_g_per_cm3": 5.57, "formation_energy_eV_per_atom": -1.719, "band_gap_eV": 2.03, "least_direct_gap_eV": 2.1, "magnetic_order": "none"}, "structure": {"cell": {"a": 6.998, "b": 7.715, "c": 8.901, "beta": 126.72}, "sites": [["Pb", "4e", 0.1903, 0.1292, 0.2833], ["Cr", "4e", 0.3171, 0.6648, 0.202], ["O", "4e", 0.1515, 0.6558, 0.625], ["O", "4e", 0.1838, 0.5186, 0.2461], ["O", "4e", 0.3489, 0.5936, 0.0399], ["O", "4e", 0.4104, 0.2069, 0.1118]], "relaxed_in": "BEEF-vdW", "starting_structure": "a measured one from the Crystallography Open Database", "before_relaxation": {"space_group": "P2_1/c", "cell": {"a": 6.799, "b": 7.438, "c": 8.727, "beta": 127.11}, "sites": [["Pb", "4e", 0.1756, 0.1455, 0.2787], ["Cr", "4e", 0.3192, 0.6636, 0.2011], ["O", "4e", 0.1355, 0.6575, 0.6245], ["O", "4e", 0.1964, 0.5042, 0.2538], ["O", "4e", 0.3437, 0.5999, 0.0295], ["O", "4e", 0.396, 0.2141, 0.1141]]}}, "measured": ["Measured at an unlisted temperature: a = 6.799 Å, b = 7.438 Å, c = 8.727 Å and β = 127.11° (Effenberger and Pertlik, Zeitschrift für Kristallographie, 1986; COD 9015975). The relaxed volume is 9.4% larger. In the measured cell, the relaxed fractional coordinates put every atom within 0.15 Å of its measured place."], "notes_on_the_results": {"notes": ["Relaxed PbCrO₄: space group P2_1/c, 24 atoms in the primitive cell, 16.05 Å³ per atom, 5.57 g/cm³", "Neighbours: Pb has 8 O at 2.52 to 3.02 Å [1 more O at 3.39 Å]. Cr has 4 O (2 at 1.65, 1 at 1.67 and 1 at 1.68 Å) [CrO₄ tetrahedron, angles 105 to 112°]. O1 has 1 Cr at 1.67 Å and 2 Pb at 2.54 and 2.93 Å. O2 has 1 Cr at 1.65 Å and 2 Pb at 2.61 and 3.02 Å. O3 has 1 Cr at 1.68 Å and 2 Pb at 2.52 and 2.62 Å. O4 has 1 Cr at 1.65 Å and 2 Pb at 2.67 and 2.81 Å. The shortest Pb–Cr distance is 3.38 Å.", "Formation energy: −1.719 eV per atom, from fcc Pb (space group Fm-3m), antiferromagnetic bcc Cr (space group Im-3m) and O₂ molecules.", "Magnetism: no moments survive from a start with parallel spins.", "Band gap (BEEF-vdW): 2.03 eV, indirect, from a point near k = (0.5, 0, −0.34) to the zone-boundary point k = (0.5, 0, 0). The least direct gap is 2.10 eV, at the zone-boundary point k = (0.5, 0, 0). Spin–orbit coupling, which is left out, may narrow this gap. In our tests on 186 insulators with lead, pooled over methods from PBE and r²SCAN to hybrids and G₀W₀, it took 0.3 eV off the gap in the median, and up to 1.4. Here k is in the reciprocal axes of the conventional cell."]}, "run_times": {"this_calculation": ["The learned potential PET-OMat, first guess at the structure, which DFT may not use (24 atoms): 9 s on 4 vCPUs (AMD EPYC).", "VASP, BEEF-vdW single point (24 atoms, 16 k-points, spin-polarised, light settings): 2.1 min on 32 vCPUs (AMD EPYC).", "The learned potential PET-OMat, finite-difference Hessian to precondition DFT's relaxation, 2 runs (24 atoms): 10 s each on 4 vCPUs (Intel Xeon).", "VASP, BEEF-vdW relaxation, 2 runs (24 atoms): 6.7 min (16 k-points, 5 steps) and 11 min (60 k-points, 3 steps) on 32 vCPUs (AMD EPYC).", "VASP, BEEF-vdW single point with band energies (24 atoms, 30 k-points, bands at 89 k-points): 8.0 min on 32 vCPUs (Intel Xeon).", "Together these used 15 vCPU-hours."]}}